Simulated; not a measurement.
{"formula": "La3TaO7", "space_group": "Cmcm", "property": "effective masses", "method": {"name": "r²SCAN without spin–orbit coupling or phonons, as the bare bands' conductivity masses, averaged over each edge's carriers at 300 K", "program": "The DFT code and BoltzTraP2 26.3.1", "known_error": "In our tests against HSE06 with spin–orbit coupling, r²SCAN's mean masses were 8% off for the electrons of 12 semiconductors and 13% off for the holes of nine, which were mostly too light."}, "notes": ["A carrier's mass is the harmonic mean over directions.", "The distance to the next band is the least at one k-point, among the states within 0.1 eV of the edge.", "Spin–orbit coupling on its heavy atoms can change the masses markedly.", "Coordinates of k are in the reciprocal axes of the conventional cell.", "The remaining notes are on the crystal's structure and ground state.", "A crystal with this formula and space group has been made, but this one began from another, predicted structure, and needn't have the same arrangement of atoms.", "In a wide-gap oxide of Ti, V, Nb, Ta, Mo or W, the gap in r²SCAN is typically 0 to 15% below the measured edge of absorption, by our tests."], "caution": "Some of these results are doubtful; see the notes after them.", "values": {"electron_mass_mₑ": 1.8, "electron_masses_by_direction_mₑ": {"along c": 0.86, "along b": 3.6, "along a": 4.6}, "electron_density_of_states_mass_mₑ": 4.0, "effective_density_of_conduction_states_at_300_K_per_cm3": 2e+20, "conduction_bottom_at": "zone-boundary point k = (0.5, 0.5, 0)", "distance_to_the_next_conduction_band_eV": 0.03, "hole_mass_mₑ": 2.2, "hole_masses_by_direction_mₑ": {"along a": 1.1, "along c": 4.5, "along b": 5.3}, "hole_density_of_states_mass_mₑ": 3.7, "effective_density_of_valence_states_at_300_K_per_cm3": 1.8e+20, "valence_top_at": "near k = (0, 0.78, 0)", "distance_to_the_next_valence_band_eV": 0.03}, "structure": {"cell": {"a": 7.731, "b": 11.073, "c": 7.825}, "sites": [["La", "4a", 0, 0, 0], ["La", "8g", 0.2345, 0.2661, 0.25], ["Ta", "4b", 0, 0.5, 0], ["O", "4c", 0, 0.1333, 0.25], ["O", "4c", 0, 0.4513, 0.25], ["O", "4c", 0, 0.8715, 0.25], ["O", "16h", 0.1884, 0.3789, 0.5264]], "relaxed_in": "r²SCAN", "starting_structure": "a guess, made by putting other elements into another crystal's structure, and relaxing or resizing it with learned potentials"}, "ground_state": {"method": "r²SCAN", "program": "dft", "energy_above_hull_meV_per_atom": 6, "magnetic_order": "none"}, "notes_on_the_results": {"notes": ["With spin–orbit coupling the conduction bottom is at Γ, so the electrons' masses may differ from these.", "The remaining notes are on the crystal's structure and ground state.", "The crystal lies 6 meV per atom above another structure of this formula, one from the Materials Project in space group Cmcm too but with its atoms arranged differently."]}, "run_times": {"this_property": ["r²SCAN single point with band energies, 5 runs (22 atoms, 36 k-points): from 10 s (bands at 39 k-points) to 31 s (bands at 320 k-points) on 16 vCPUs (AMD EPYC), summing to 2.0 min.", "r²SCAN single point with band energies (22 atoms, 36 k-points, bands at 1 k-point): 13 s on 4 vCPUs (AMD EPYC).", "BoltzTraP2, band interpolation and Boltzmann transport (22 atoms, 9 bands, 491 irreducible k-points): 6 s on 4 vCPUs (AMD EPYC).", "Together these used 33 vCPU-minutes."]}}